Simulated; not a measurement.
{"formula": "Mg3TiPd12", "space_group": "P4/mmm", "property": "plasma frequency and Fermi velocity", "method": {"name": "r²SCAN", "program": "The DFT code and BoltzTraP2 26.3.1", "known_error": "In our tests on 28 metals, its plasma frequencies missed the measured ones by 13% in the median and were mostly too high, most of all in the magnets Fe and FeSn, at 1.7 and 2.6 times the measured."}, "notes": ["BoltzTraP2 interpolated the bands from 10008 irreducible k-points. The sums over the Fermi surface are at 300 K, without spin–orbit coupling. The plasma frequency is Drude's, unscreened. All electrons are taken to have one mean free path λ, which isn't calculated. Correlations that make electrons heavier are left out."], "structure": {"cell": {"a": 3.919, "c": 15.714}, "sites": [["Mg", "1a", 0, 0, 0], ["Mg", "2g", 0, 0, 0.2507], ["Ti", "1b", 0, 0, 0.5], ["Pd", "1c", 0.5, 0.5, 0], ["Pd", "1d", 0.5, 0.5, 0.5], ["Pd", "2h", 0.5, 0.5, 0.2525], ["Pd", "4i", 0, 0.5, 0.1258], ["Pd", "4i", 0, 0.5, 0.3796]], "relaxed_in": "r²SCAN", "starting_structure": "a calculated one from the Alexandria database"}, "values": {"plasma_frequency_eV": 4.07, "rms_fermi_velocity_1e5_m_per_s": 3.18, "resistivity_times_mean_free_path_1e-16_ohm_m2": 11.9, "lowest_plasma_frequency_eV": 3.19, "highest_plasma_frequency_eV": 4.44, "resistivity_times_mean_free_path_along_best_axis_1e-16_ohm_m2": 10.2, "resistivity_times_mean_free_path_along_worst_axis_1e-16_ohm_m2": 17.5}, "ground_state": {"method": "r²SCAN", "program": "dft", "energy_above_hull_meV_per_atom": 10, "magnetic_order": "none"}, "notes_on_the_results": {"notes": ["The plasma frequency is 4.44 eV in the ab plane and 3.19 along c, with a root mean square of 4.07. On their own k-mesh, these sums have 0.95 states per eV and atom at the Fermi level.", "The resistivity times λ is 10.2 × 10⁻¹⁶ Ω m² in the ab plane and 17.5 along c, with a harmonic mean of 11.9."]}, "run_times": {"this_property": ["r²SCAN single point with band energies, 35 runs (16 atoms, 196 k-points): from 10 s (bands at 44 k-points) to 79 s (bands at 320 k-points) on 16 vCPUs, summing to 23 min.", "BoltzTraP2, band interpolation and Boltzmann transport, 5 runs (16 atoms, 12 bands): from 4 s (44 irreducible k-points) to 17 s (1,377 irreducible k-points) on 4 vCPUs (Intel Xeon), summing to 39 s.", "BoltzTraP2, band interpolation and Boltzmann transport, 2 runs (16 atoms, 12 bands): 1.7 min (3,750 irreducible k-points) and 10 min (10,008 irreducible k-points) on 32 vCPUs (AMD EPYC).", "Together these used 13 vCPU-hours."]}}